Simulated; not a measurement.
{"series": "The coherent twin boundary on (1 1 1) in fcc Ni, by normal strain", "what_changes": "the normal strain", "about": "These values are gathered from the members' own records, and the series may have further members that aren't given here. A pair of members is compared in the methods that have both. The methods disagree on it if two put it in opposite orders, each by more than any stated margin, and it's otherwise too close to tell if one is within that margin. Signs are counted likewise. A percentage is null where the mean size is within the margin. Agreement between methods doesn't show that they're right.", "quantities": [{"quantity": "the fault's energy, in mJ/m²", "methods_and_checks": [{"for": ["−3% of normal strain", "+3% of normal strain"], "about": "The strain lies along the normal, with the plane's lattice held. Against measured intrinsic faults in eight fcc metals, three of them from compilations, the median error was 7% (11 mJ/m²) in r²SCAN, 9% in PBEsol and 21% in RPBE. Other stackings weren't checked, nor any hcp metal but Co. The effect of strain or of carriers hasn't been checked against measurements."}, {"for": ["none"], "about": "Against measured intrinsic faults in eight fcc metals, three of them from compilations, the median error was 7% (11 mJ/m²) in r²SCAN, 9% in PBEsol and 21% in RPBE. Other stackings weren't checked, nor any hcp metal but Co."}], "members": [{"member": "−3% of normal strain"}, {"member": "none"}, {"member": "+3% of normal strain"}]}]}